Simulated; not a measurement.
{"formula": "Tl2ReBr4Cl2", "space_group": "C2/m", "property": "effective masses", "method": {"name": "r²SCAN+rVV10 without spin–orbit coupling or phonons, as the bare bands' conductivity masses, averaged over each edge's carriers at 300 K", "program": "The DFT code and BoltzTraP2 26.3.1", "known_error": "We have no test on magnets, whose masses depend strongly on the functional."}, "notes": ["A carrier's mass is the harmonic mean over directions.", "The distance to the next band is the least at one k-point, among the states within 0.1 eV of the edge.", "Spin–orbit coupling on its heavy atoms can change the masses markedly.", "The moments are held in their order, which a real crystal may have lost at 300 K. Another order, even of nearly the same energy, can halve or double a heavy mass.", "The remaining notes are on the crystal's structure and ground state.", "Without a U, the gap in r²SCAN+rVV10 of a compound with moments on an open d shell can be several times too narrow.", "With spin–orbit coupling a gap in r²SCAN+rVV10 is usually too narrow, so it needn't be nearer the real one than the gap without.", "The magnetic orders were compared without spin–orbit coupling, which is strong on Re, and can change which is lowest.", "r²SCAN+rVV10 can choose the wrong magnetic order, or give one to a crystal that really has none."], "values": {"electron_mass_mₑ": 1.4, "electron_masses_by_direction_mₑ": {"along b": 0.93, "at 7° from c": 1.2, "at 7° from the normal to the bc plane": 3.7}, "electron_density_of_states_mass_mₑ": 1.4, "effective_density_of_conduction_states_at_300_K_per_cm3": 4.1e+19, "distance_to_the_next_conduction_band_of_its_spin_eV": 0.27, "hole_mass_mₑ": 2.4, "hole_masses_by_direction_mₑ": {"at 6° from c": 1.4, "along b": 2.9, "at 6° from the normal to the bc plane": 5.6}, "hole_density_of_states_mass_mₑ": 2.2, "effective_density_of_valence_states_at_300_K_per_cm3": 8.4e+19, "distance_to_the_next_valence_band_of_its_spin_eV": 0.0}, "structure": {"cell": {"a": 12.024, "b": 7.243, "c": 7.376, "beta": 127.24}, "sites": [["Tl", "4i", 0.2488, 0, 0.7277], ["Re", "2a", 0, 0, 0], ["Br", "8j", 0.0227, 0.2444, 0.7822], ["Cl", "4i", 0.2436, 0, 0.2805]], "relaxed_in": "r²SCAN+rVV10", "starting_structure": "a calculated one from the Alexandria database"}, "ground_state": {"method": "r²SCAN+rVV10", "program": "dft", "energy_above_hull_meV_per_atom": 0, "magnetic_order": "antiferromagnetic"}, "notes_on_the_results": {"notes": ["The magnetic cell is twice as large as the crystal's primitive cell. That folds the bands, so the next band can be the same one, brought from another wavevector."]}, "run_times": {"this_property": ["r²SCAN+rVV10 single point with band energies, 5 runs (18 atoms, 72 k-points, spin-polarised): from 11 s (bands at 33 k-points) to 80 s (bands at 320 k-points) on 16 vCPUs, summing to 3.6 min.", "BoltzTraP2, band interpolation and Boltzmann transport (18 atoms, 12 bands, 480 irreducible k-points): 4 s on 4 vCPUs (Intel Xeon).", "Together these used 58 vCPU-minutes."]}}